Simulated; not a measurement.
{"material": "amorphous Ge₈Si₈Se₇₅Te₉", "family": "selector and phase-change alloys", "design": {"base": "Se", "second": "Ge", "second_percent": 8, "third": "Te", "third_percent": 9, "fourth": "Si", "fourth_percent": 8}, "nominal_atomic_percent": {"Ge": 8.0, "Se": 75.0, "Si": 8.0, "Te": 9.0}, "method": "A learned potential (a NEP) cooled 6 melts of about 100 atoms (starting temperature 1200 K) at 0.7 K/ps, under 0.3 GPa, and another, PET-MAD, annealed them. r²SCAN+rVV10 then relaxed each glass's atoms and volume at 0 K. The melts were cooled under a load, which was chosen to bring six trial glasses near their measured densities. So fast a quench leaves more disorder than a real glass has, and the composition may really crystallise or unmix. VASP then calculated the cells in r²SCAN+rVV10 at one k-point, without spin. A cell counts as relaxed if no force is over 0.15 eV/Å. A learned potential proposes how the ions follow a strain or a field, and directions in which it slides are pinned. That can leave one cell's modulus a fifth too high. The moduli are Voigt's averages, an upper bound. Neighbours are counted within 0.4 Å of the sum of their covalent radii but not across four-membered rings, and their means are over the atoms. The mean bond length averages each kind of bond's median. The formation energy is from the elements' crystals and molecules, whose runs had their own cutoff and k-meshes, with no correction. The electrons' responses are plain r²SCAN's. The spectrum is of independent electrons on a finer mesh, with the empty bands raised by HSE06's shift. Tauc's line is fitted where α is 100,000 to 400,000 per cm. The index is at 1550 nm, from that spectrum alone. The index leaves out the defects' absorption, below the Tauc gap or under 0.25 eV in r²SCAN. A nearly gapless cell's index can be a fifth from the others'.", "check_against_measurements": {"summary": "Against measurements on chalcogenide films and glasses, this method's mean error, and its root-mean-square error in a change, were: density 3% low and 4% (32 cases, and 1 with no value); Young's modulus 14% low and 20% (32 cases); index 7% high and 11% (18 cases); dielectric constant κ 4% high and 24% (8 cases, and 2 with no value); Tauc gap 22% low and 29% (27 cases). Over amorphous materials of all sorts, they were 1% high and 2% for 50 bond lengths, and 1% high and 13% for 53 coordination numbers. Between like materials the Tauc gap did no better than predicting no change. There were too few cases to judge dielectric constant κ. No formation energy or thermal conductivity was compared.", "properties": {"density": {"bar": "met", "least_change_taken_as_resolved": "10%"}, "Young's modulus": {"bar": "missed, with an error in a change of 20%, against a bar of 13% and 44% for predicting no change", "least_change_taken_as_resolved": "22%"}, "refractive index": {"bar": "missed, with an error in a change of 11%, against a bar of 3.5% and 22% for predicting no change", "least_change_taken_as_resolved": "13%"}, "mean bond length": {"bar": "missed, with an error in a change of 2.7% among films, against a bar of 2% and 22% for predicting no change", "least_change_taken_as_resolved": "4%"}, "mean coordination number": {"bar": "missed, with an error in a change of 13% (15% among films), against a bar of 10% and 69% for predicting no change", "least_change_taken_as_resolved": "17%"}}, "failed": {"Tauc gap, between like materials": "an error in a change of 29%, against a bar of 9% and 24% for predicting no change"}}, "remarks": ["Tauc's line is fitted to the cells' mean r²SCAN spectrum of independent electrons, raised by that much, where α is 100,000 to 400,000 cm⁻¹."], "density_g_per_cm3": {"mean": 4.208, "standard_error": 0.026, "cells": 6}, "youngs_modulus_gpa": {"mean": 14.102, "standard_error": 0.743, "cells": 6}, "refractive_index": {"mean": 2.61, "standard_error": 0.032, "cells": 4}, "static_dielectric_constant": {"mean": 9.197, "standard_error": 0.519, "cells": 4}, "tauc_gap_ev": {"mean": 1.44, "standard_error": 0.061, "cells": 4}, "mean_coordination": {"mean": 2.347, "standard_error": 0.011, "cells": 6}, "mean_bond_length_angstrom": {"mean": 2.386, "standard_error": 0.004, "cells": 6}, "formation_energy_ev_per_atom": {"mean": -0.102, "standard_error": 0.003, "cells": 6}, "reuss_lower_bound_on_youngs_modulus_gpa": 12.13, "neighbours": {"Ge": {"Se": {"number": 3.917, "median_distance_angstrom": 2.385}, "Te": {"number": 0.062, "median_distance_angstrom": 2.599}}, "Se": {"Ge": {"number": 0.418, "median_distance_angstrom": 2.385}, "Se": {"number": 0.902, "median_distance_angstrom": 2.359}, "Si": {"number": 0.427, "median_distance_angstrom": 2.291}, "Te": {"number": 0.256, "median_distance_angstrom": 2.574}}, "Si": {"Se": {"number": 4.0, "median_distance_angstrom": 2.291}}, "Te": {"Ge": {"number": 0.056, "median_distance_angstrom": 2.599}, "Se": {"number": 2.13, "median_distance_angstrom": 2.574}, "Te": {"number": 0.111, "median_distance_angstrom": 2.984}}}, "spectrum": {"note": "Near and below the gap it includes the defect states that so fast a quench leaves.", "photon_energy_ev": [0.4, 0.9, 1.4, 1.9, 2.4, 2.9, 3.4, 3.9, 4.4], "epsilon_2": [0.0, 0.001, 1.262, 1.341, 3.444, 5.21, 6.597, 6.855, 6.075]}, "notes_on_the_results": {"remarks": ["HSE06's highest filled and lowest empty levels at Γ, which may be a defect's, lie 1.41, 1.02, 1.27, 1.86 eV apart in the cells. It puts the six levels on each side of the gap 0.56 eV further apart, on average, than r²SCAN does.", "The cells' own indices are 2.625, 2.686, 2.597, 2.532, and those cells' mean density is 4.210 g/cm³."]}, "run_times": ["melt and quench on a learned NEP in LAMMPS, and an anneal on PET-MAD-S 1.6, 6 runs (100 atoms): 641 to 1,455 s each on 4 vCPUs (AMD EPYC, Intel Xeon).", "r²SCAN+rVV10 relaxation in VASP, 6 runs (100 atoms): 829 to 2,202 s each on 16 vCPUs (AMD EPYC).", "r²SCAN response to a field in VASP, 4 runs (100 atoms): 1,357 to 3,701 s each on 16 vCPUs (AMD EPYC).", "r²SCAN+rVV10 force constants in VASP, 4 runs (100 atoms): 528 to 1,025 s each on 16 vCPUs (AMD EPYC, Intel Xeon).", "r²SCAN+rVV10 elastic constants in VASP, 6 runs (100 atoms): 669 to 2,875 s each on 16 vCPUs (AMD EPYC, Intel Xeon).", "HSE06 levels in VASP, 4 runs (100 atoms): 212 to 247 s each on 16 vCPUs (AMD EPYC, Intel Xeon).", "r²SCAN optical spectrum in VASP, 4 runs (100 atoms): 616 to 1,067 s each on 16 vCPUs (AMD EPYC)."]}